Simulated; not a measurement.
{"property": "formation energy and charge levels of a defect in a 2D semiconductor or insulator", "host": "monolayer SnS₂ (1T)", "formula": "SnS2", "defect": "Pb on a site of S", "symbol": "Pb_S", "series": ["Atoms on a site of S, in monolayer SnS₂, with what is put in changing", "Monolayers with Pb on the site of an anion, with the host changing"], "method": "Plane-wave PAW DFT in our DFT code, on a free-standing monolayer that repeats only in its plane, with no symmetry and no vibrations. r²SCAN+rVV10 made 81 rough relaxations in a cell of 36 sites at one k-point, from different sites, remade bonds, random moves and net spins, and from the lowest neutral shapes among 120 relaxations in a learned potential. The search had no starts from the learned potential PET-MAD. In 3,051 other cases its starts gave a neutral form over 0.1 eV (4% of a typical gap) below the other first starts' in 1.0%, and such a form of another defect in 2.4%. That test covered only neutral states. r²SCAN+rVV10 relaxed the lowest few at each charge in the main cell of 108 sites at Γ, and HSE06, which has no dispersion here, relaxed the lowest few of those, and each charge's shape at the next. r²SCAN+rVV10 also tried HSE06's lowest. rev-vdW-DF2 relaxed only r²SCAN+rVV10's lowest, or failing that HSE06's. Each of these three functionals has its own lattice, which is held. Forces were brought under 0.025 eV/Å. The charges from −2 to +2 were tried. The screened hybrid is a single point on HSE06's structure. It is r²SCAN with a share of exact exchange that follows the sheet's calculated screening, from 13% at short range to 100% at long range. Spin–orbit coupling is only in the values that name it, which are single points with any moment along the normal. Each listed charge's lowest state in the main cell was tested by our DFT code's search for lower electronic states. A charged cell is corrected to a lone defect by our own form of the dielectric-slab correction (after Komsa and others, Phys. Rev. X 4, 031044), with r²SCAN+rVV10's static polarisabilities and the far atoms' potentials.", "lab_check_and_known_error": "This kind missed its lab check for levels, sites and ionisation energies, and passed it for the type of doping. The levels were measured by tunnelling in Mo and W dichalcogenides on substrates, while these sheets are free, and are themselves uncertain by 0.1 to 0.35 eV. With spin–orbit shifts added, HSE06's one-electron levels missed 21 measured depths by 0.30 eV on average (14% of the gap, against a mark of 10%), mostly by being shallower, and ordered 87% of clearly different pairs rightly. Its charge transition levels missed 12 by 0.29 eV (15%), the screened hybrid's by 0.27 (14%), and both ordered only 55% rightly. HSE06 had the measured type of doping in 24 of 26 cases, and the site, shape or spin in 10 of 14, some of them measured on thicker crystals, and two hosts' ionisation energies missed by 3% on average. Before doubtful measurements were set aside those were 25 of 29, 10 of 15 and, for three hosts, 6%. No formation energy was checked against a measurement. In r²SCAN+rVV10, and mostly in Mo and W dichalcogenides, a cell about twice as large moved formation energies and levels by 0.02 eV on average (under 1% of the mean energy or gap), though a shallow carrier's can move by 0.2. In that functional VASP repeated 49 formation energies to 0.02 eV on average (0.7% of their mean size), and 99 levels to under 0.01 eV (0.3% of the gap). In 59 cases from across this kind, a search with three times the starts found an HSE06 state that was over 0.1 eV lower (4% of a typical gap) at 10 of 195 charges, by up to 0.85 eV, though at none in a Mo or W dichalcogenide.", "definitions": "A defect counts as named while its guests stay near their sites and no other atom leaves its own by most of a bond. Other defects of the same atoms, such as swaps, weren't searched in full. Charge transition levels are thermodynamic, between the lowest shapes and spins found at each charge, and include the weakly screened energy of charging a sheet in vacuum. Of the band gaps, only the screened hybrid's and G₀W₀'s have that energy too, so a level just beyond another method's edge (a negative depth) can be inside a free sheet's gap. The screened hybrid's depths can be a few tenths of an eV too large, as its gap is mostly wider than G₀W₀'s and lacks spin–orbit coupling. A substrate or a dielectric would narrow the gap, and make donors and acceptors shallower. A carrier spreads over the cell if its mean weight on the outer half of the atoms is over 60% of that on all. A charge that is only such a carrier isn't counted, and a method that doesn't hold a charge has no value for its levels. A defect that is positive at mid-gap acts as a donor, and one that is negative as an acceptor, while a neutral one may still be a deep trap. There two charges are given where a level lies within 0.1 eV, and a neutral defect's spread carrier counts as given up. The screening length is 2π times the in-plane polarisability. One-electron levels are Kohn–Sham eigenvalues above that method's valence band, aligned by the far atoms with no charge correction. They're among the ten bands on either side of the last filled one, less those that spread over the cell. Without spin or spin–orbit coupling each holds two electrons. HSE06's solid reservoirs have r²SCAN+rVV10's cells, which are scaled to its own minimum unless they hold layers, chains or molecules. In a limit that is rich in one of the host's elements, the monolayer sets the other's, and no further compound is considered. A method in which the monolayer is unstable against its elements has no such limits. Heights count from the bent sheet, and nearest atoms are in Å from the defect's middle, with z along the normal. Moments are Hirshfeld's. A small v is a vacancy.", "notes": ["The charge +3 wasn't tried, and may be stable too.", "In the screened hybrid the charge -2 is stable over less than 0.15 eV, which is within the method's error."], "host_values": {"lattice_constants_Å": {"HSE06": [3.66], "r²SCAN+rVV10": [3.655], "rev-vdW-DF2": [3.683]}, "bonds_in_HSE06_Å": {"Sn–S": [2.56]}, "band_gap_eV": {"HSE06": 2.52, "screened hybrid": 3.58, "r²SCAN+rVV10": 1.95, "rev-vdW-DF2": 1.48, "r²SCAN+rVV10 with spin–orbit coupling": 1.96, "G₀W₀ from r²SCAN, on HSE06's structure": 3.38}, "valence_band_from_the_vacuum_eV": {"HSE06": -7.44, "screened hybrid": -8.03, "r²SCAN+rVV10": -7.11, "rev-vdW-DF2": -6.95, "r²SCAN+rVV10 with spin–orbit coupling": -7.11}, "static_screening_length_in_r²SCAN+rVV10_Å": 46.2, "carriers_trapped_by_the_perfect_sheet": {"about": "In the same cells and methods, the sheet with no defect was searched for a pair of holes or of electrons that traps itself, from joined atoms and broken bonds, and in HSE06 for a single carrier, from a few distortions. A positive depth means that they are lower trapped than in the band, and a negative one that the state is metastable. No barrier to trapping was calculated, and none of this was checked against a measurement.", "states": [{"carriers": "two holes", "structure_in_HSE06": "Of the host's atoms, these have drawn together: S–S from 3.66 to 2.11 Å. Of the host's atoms, these have drawn apart: S–Sn from 2.56 to 3.73 Å and S–Sn from 2.56 to 3.74 Å. The sheet bends by 0.2 Å across the cell.", "transition": "(+2/0)", "above_the_valence_band_eV": {"HSE06": 0.08, "screened hybrid": 0.51, "r²SCAN+rVV10": -0.37}}]}, "formation_energy_eV_per_formula_unit": {"HSE06": -1.36, "r²SCAN+rVV10": -1.38, "rev-vdW-DF2": -1.11}}, "formation_energy_when_neutral_eV": {"from fcc Pb and α-S": {"HSE06": 1.7, "r²SCAN+rVV10": 1.91, "rev-vdW-DF2": 1.28}, "on the two limits": "They are lower bounds, since a guest's own compounds with the host's elements may form first, which can raise them by several eV.", "Sn-rich, with Pb from fcc Pb": {"HSE06": 1.02, "r²SCAN+rVV10": 1.22, "rev-vdW-DF2": 0.73}, "S-rich, with Pb from fcc Pb": {"HSE06": 1.7, "r²SCAN+rVV10": 1.91, "rev-vdW-DF2": 1.28}}, "charge_with_the_Fermi_level_at_mid_gap": {"HSE06": "+1 or 0", "screened hybrid": "+1", "r²SCAN+rVV10": "+1 or 0", "rev-vdW-DF2": "+1 or 0"}, "charges_stable_within_the_gap": {"HSE06": [2, 1, 0], "screened hybrid": [2, 1, 0, -1, -2]}, "charge_transition_levels": [{"transition": "(+2/+1)", "caution": "Some of these results are doubtful; see the notes after them.", "from_the_vacuum_eV": {"HSE06": -6.9, "screened hybrid": -7.03, "r²SCAN+rVV10": -6.95, "rev-vdW-DF2": -7.03, "r²SCAN+rVV10 with spin–orbit coupling": -6.91}, "above_the_valence_band_eV": {"HSE06": 0.54, "screened hybrid": 0.99, "r²SCAN+rVV10": 0.17, "rev-vdW-DF2": -0.09, "r²SCAN+rVV10 with spin–orbit coupling": 0.2}, "below_the_conduction_band_eV": {"HSE06": 1.98, "screened hybrid": 2.59, "r²SCAN+rVV10": 1.79, "rev-vdW-DF2": 1.57, "r²SCAN+rVV10 with spin–orbit coupling": 1.76}, "notes_on_the_results": {"caution": ["At the charge +2 the same atoms were 0.5 eV lower as another defect, in HSE06, which isn't counted. At the charge +1 the same atoms were 0.3 eV lower as another defect, in r²SCAN+rVV10's rough search, though against the neutral state the counted one then gained most of that in the main cell."]}}, {"transition": "(+1/0)", "caution": "Some of these results are doubtful; see the notes after them.", "from_the_vacuum_eV": {"HSE06": -6.11, "screened hybrid": -6.13, "r²SCAN+rVV10": -6.09, "rev-vdW-DF2": -6.28, "r²SCAN+rVV10 with spin–orbit coupling": -6.09}, "above_the_valence_band_eV": {"HSE06": 1.33, "screened hybrid": 1.89, "r²SCAN+rVV10": 1.03, "rev-vdW-DF2": 0.67, "r²SCAN+rVV10 with spin–orbit coupling": 1.02}, "below_the_conduction_band_eV": {"HSE06": 1.19, "screened hybrid": 1.69, "r²SCAN+rVV10": 0.93, "rev-vdW-DF2": 0.81, "r²SCAN+rVV10 with spin–orbit coupling": 0.94}, "notes_on_the_results": {"caution": ["At the charge +1 the same atoms were 0.3 eV lower as another defect, in r²SCAN+rVV10's rough search, though against the neutral state the counted one then gained most of that in the main cell."]}}, {"transition": "(0/-1)", "from_the_vacuum_eV": {"HSE06": -4.89, "screened hybrid": -4.98, "r²SCAN+rVV10": -4.99, "rev-vdW-DF2": -5.17, "r²SCAN+rVV10 with spin–orbit coupling": -4.99}, "above_the_valence_band_eV": {"HSE06": 2.55, "screened hybrid": 3.05, "r²SCAN+rVV10": 2.12, "rev-vdW-DF2": 1.77, "r²SCAN+rVV10 with spin–orbit coupling": 2.12}, "below_the_conduction_band_eV": {"HSE06": -0.03, "screened hybrid": 0.54, "r²SCAN+rVV10": -0.17, "rev-vdW-DF2": -0.29, "r²SCAN+rVV10 with spin–orbit coupling": -0.17}}, {"transition": "(-1/-2)", "from_the_vacuum_eV": {"HSE06": -4.55, "screened hybrid": -4.56, "r²SCAN+rVV10": -4.53, "rev-vdW-DF2": -4.75, "r²SCAN+rVV10 with spin–orbit coupling": -4.53}, "above_the_valence_band_eV": {"HSE06": 2.89, "screened hybrid": 3.47, "r²SCAN+rVV10": 2.59, "rev-vdW-DF2": 2.2, "r²SCAN+rVV10 with spin–orbit coupling": 2.58}, "below_the_conduction_band_eV": {"HSE06": -0.37, "screened hybrid": 0.12, "r²SCAN+rVV10": -0.63, "rev-vdW-DF2": -0.71, "r²SCAN+rVV10 with spin–orbit coupling": -0.63}}], "agreement_of_the_methods": "HSE06, r²SCAN+rVV10 and rev-vdW-DF2 agree on the sign of the formation energy from the elements, and span 0.63 eV, or 33% of the largest. HSE06, screened hybrid, r²SCAN+rVV10 and rev-vdW-DF2 agree on its charge at mid-gap, though a level lies close to there. From the vacuum, the 4 functionals' (+2/+1) levels span 0.13 eV, or 5% of HSE06's gap. From the vacuum, the 4 functionals' (+1/0) levels span 0.19 eV, or 8% of HSE06's gap. From the vacuum, the 4 functionals' (0/-1) levels span 0.28 eV, or 11% of HSE06's gap. From the vacuum, the 4 functionals' (-1/-2) levels span 0.22 eV, or 9% of HSE06's gap.", "states": [{"charge": 2, "method": "HSE06", "net_spin_μB": 0, "structure": "One Pb lies 1.28 Å outwards and 1.19 Å sideways from a site of S, with 2 S at 2.70 and 2.90 Å and 1 Sn at 3.27 Å. From it, that site's other neighbours are 2 Sn at 3.53 and 4.58 Å. Of the host's atoms, these have drawn apart: S–Sn from 2.56 to 3.08 Å. The sheet bends by 0.3 Å across the cell.", "Bader_charges_e": ["Pb +0.95"], "one_electron_levels_in_the_gap_eV": {"HSE06": ["0.60: filled, 57% on S, 24% on Sn, 19% on Pb", "2.35: empty, 62% on S, 33% on Sn, 5% on Pb"], "r²SCAN+rVV10 with spin–orbit coupling": ["0.44 (×2): filled", "1.72 (×2): empty"]}, "charge_correction_eV": 2.61, "nearest_atoms": ["Pb -0.59 0.10 2.58", "Sn 0.58 -2.03 0.39", "S -2.95 -0.08 1.28", "S -1.05 2.58 1.16", "Sn 2.69 1.01 -0.49", "Sn -1.39 1.00 -0.74", "S 2.44 2.88 1.18", "S 2.40 -1.21 -1.44", "S -1.41 -3.28 1.65", "S 4.21 0.00 1.31", "S 2.52 -3.21 1.65", "S -1.26 -1.25 -1.58", "S 0.68 1.97 -1.79"]}, {"charge": 1, "method": "HSE06", "net_spin_μB": 1, "structure": "One Pb lies 1.08 Å beyond the sheet's outer plane of atoms, with 2 S at 2.71 Å and 1 Sn at 2.94 Å. A site of S is empty, and around it Sn–Sn is 3.52, 3.75 and 3.98 Å, against 3.66 Å in the perfect sheet. Of the host's atoms, these have drawn apart: S–Sn from 2.56 to 3.29 Å and S–Sn from 2.56 to 3.32 Å. The sheet bends by 0.2 Å across the cell.", "largest_moments_μB": ["Sn 0.30", "S 0.15", "S 0.13", "S 0.12", "S 0.12"], "Bader_charges_e": ["Pb +0.88"], "one_electron_levels_in_the_gap_eV": {"HSE06": ["0.27: up, filled, 62% on S, 25% on Sn, 14% on Pb", "1.29: up, filled, 62% on S, 36% on Sn", "0.35: down, filled, 60% on S, 25% on Sn, 15% on Pb", "2.23: down, empty, 61% on S, 36% on Sn"], "r²SCAN+rVV10 with spin–orbit coupling": ["0.20: filled", "0.25: filled", "1.13: filled", "1.67: empty"]}, "charge_correction_eV": 0.7, "nearest_atoms": ["Pb 0.76 0.44 2.46", "Sn -0.72 -2.62 -0.07", "Sn 0.92 0.47 -0.47", "S 3.15 -0.59 1.70", "S 1.04 3.01 1.65", "Sn -2.82 0.73 -0.53", "S -2.56 2.54 1.23", "S -4.33 -0.36 1.21", "S -2.65 -3.58 1.40", "S 1.12 -3.62 1.50", "S -2.58 -1.46 -1.63", "S -0.82 1.76 -1.71", "S 1.25 -1.66 -1.64"], "next_states_found": [{"higher_by_eV": {"HSE06": 0.73}, "net_spin_μB": 1, "structure": "One Pb lies 1.22 Å outwards and 1.05 Å sideways from a site of S, with 2 S at 2.68 and 2.93 Å and 1 Sn at 3.21 Å. From it, that site's other neighbours are 2 Sn at 3.51 and 4.46 Å. Of the host's atoms, these have drawn apart: S–Sn from 2.56 to 3.10 Å. The sheet bends by 0.3 Å across the cell."}]}, {"charge": 0, "method": "HSE06", "net_spin_μB": 0, "structure": "One Pb lies 0.90 Å beyond the sheet's outer plane of atoms, with 2 S at 2.71 and 2.74 Å and 1 Sn at 2.91 Å. A site of S is empty, and around it Sn–Sn is 3.51, 3.80 and 3.91 Å, against 3.66 Å in the perfect sheet. Of the host's atoms, these have drawn apart: S–Sn from 2.56 to 3.34 Å and S–Sn from 2.56 to 3.40 Å. The sheet bends by 0.3 Å across the cell.", "Bader_charges_e": ["Pb +0.81"], "one_electron_levels_in_the_gap_eV": {"HSE06": ["0.42: filled, 61% on S, 23% on Sn, 16% on Pb", "1.12: filled, 63% on S, 34% on Sn"], "r²SCAN+rVV10 with spin–orbit coupling": ["0.35 (×2): filled", "1.04 (×2): filled"]}, "nearest_atoms": ["Pb 0.00 -0.84 2.28", "Sn -1.77 1.82 0.39", "S -2.09 -2.47 1.69", "S 2.12 -2.45 1.58", "Sn -0.09 -1.09 -0.62", "Sn 2.01 2.07 -0.57", "S 3.44 0.91 1.18", "S 1.88 3.91 1.25", "S 0.03 3.01 -1.59", "S -1.76 4.21 1.59", "S -3.87 0.71 1.67", "S 1.93 -0.19 -1.79", "S -2.14 -0.29 -1.64"]}, {"charge": -1, "method": "HSE06", "net_spin_μB": 1, "structure": "One Pb lies 0.79 Å beyond the sheet's outer plane of atoms, with 2 S at 2.72 and 2.75 Å and 1 Sn at 2.90 Å. A site of S is empty, and around it Sn–Sn is 3.55 (×2) and 3.65 Å, against 3.66 Å in the perfect sheet. Of the host's atoms, these have drawn apart: S–Sn from 2.56 to 3.41 Å and S–Sn from 2.56 to 3.43 Å. The sheet bends by 0.2 Å across the cell.", "largest_moments_μB": ["Sn 0.29", "S 0.16", "S 0.14", "S 0.13", "S 0.09"], "Bader_charges_e": ["Pb +0.77"], "one_electron_levels_in_the_gap_eV": {"HSE06": ["0.13: up, filled, 93% on S, 7% on Sn", "0.47: up, filled, 58% on S, 23% on Sn, 18% on Pb", "1.18: up, filled, 64% on S, 33% on Sn", "1.58: up, filled, 63% on S, 36% on Sn", "0.10: down, filled, 92% on S, 8% on Sn", "0.14: down, filled, 93% on S, 7% on Sn", "0.52: down, filled, 57% on S, 24% on Sn, 19% on Pb", "1.24: down, filled, 64% on S, 33% on Sn", "2.41: down, empty, 63% on S, 36% on Sn"], "r²SCAN+rVV10 with spin–orbit coupling": ["0.14 (×2): filled", "0.39: filled", "0.43: filled", "1.10: filled", "1.17: filled", "1.44: filled", "1.86: empty"]}, "charge_correction_eV": 0.53, "nearest_atoms": ["Pb 0.00 -0.81 2.13", "Sn -1.71 1.84 0.16", "S -2.08 -2.48 1.64", "S 2.11 -2.48 1.59", "Sn 1.82 1.95 -0.32", "Sn -0.04 -1.16 -0.74", "S 3.64 0.78 1.33", "S 1.84 4.00 1.36", "S -1.78 4.16 1.53", "S -3.82 0.68 1.56", "S 0.00 3.12 -1.67"]}, {"charge": -2, "method": "HSE06", "net_spin_μB": 0, "structure": "One Pb lies 0.66 Å beyond the sheet's outer plane of atoms, with 2 S at 2.76 Å and 1 Sn at 2.88 Å. A site of S is empty, and around it Sn–Sn is 3.39 and 3.59 (×2) Å, against 3.66 Å in the perfect sheet. Of the host's atoms, these have drawn apart: S–Sn from 2.56 to 3.47 Å (×2).", "Bader_charges_e": ["Pb +0.73"], "one_electron_levels_in_the_gap_eV": {"HSE06": ["0.21 (×2): filled, 92% on S, 8% on Sn", "0.59: filled, 57% on S, 23% on Sn, 20% on Pb", "1.27: filled, 64% on S, 32% on Sn", "1.47: filled, 64% on S, 35% on Sn"], "r²SCAN+rVV10 with spin–orbit coupling": ["0.19 (×2): filled", "0.23 (×2): filled", "0.50 (×2): filled", "1.20 (×2): filled", "1.40 (×2): filled"]}, "charge_correction_eV": 2.29, "nearest_atoms": ["Pb 0.00 -0.76 2.00", "Sn -1.69 1.83 0.05", "Sn 1.69 1.83 0.05", "S 2.09 -2.51 1.59", "S -2.09 -2.52 1.60", "Sn 0.00 -1.21 -0.84", "S 1.81 4.10 1.53", "S -1.81 4.10 1.54", "S 0.00 3.12 -1.59", "S -3.86 0.60 1.53", "S 3.86 0.60 1.52"], "next_states_found": [{"higher_by_eV": {"HSE06": 0.23}, "net_spin_μB": 0, "structure": "One Pb lies 0.66 Å outwards from a site of S, with 3 Sn at 2.97 Å."}]}], "lowest_neutral_shapes_of_the_search": [{"method": "r²SCAN+rVV10, roughly, in the small cell", "above_the_lowest_eV": 0.0, "net_spin_μB": 0, "structure": "One Pb lies 0.83 Å beyond the sheet's outer plane of atoms, in a hollow, with 2 S at 2.73 and 2.76 Å and 1 Sn at 2.90 Å. A site of S is empty, and around it Sn–Sn is 3.51, 3.72 and 3.82 Å, against 3.66 Å in the perfect sheet. Of the host's atoms, these have drawn apart: S–Sn from 2.57 to 3.34 Å and S–Sn from 2.57 to 3.40 Å. The sheet bends by 0.2 Å across the cell."}, {"method": "r²SCAN+rVV10, roughly, in the small cell", "above_the_lowest_eV": 0.5, "net_spin_μB": 0, "structure": "One Pb lies 0.85 Å outwards and 0.48 Å sideways from a site of S, with 2 Sn at 3.06 and 3.14 Å. From it, that site's other neighbours are 1 Sn at 3.44 Å. The sheet bends by 0.2 Å across the cell."}], "run_times": ["r²SCAN+rVV10 single point in our DFT code (36 atoms): 12 s on 4 vCPUs (AMD EPYC).", "r²SCAN+rVV10 rough relaxations of the search, up to eight in turn, in our DFT code, 17 runs (36 atoms): 55 to 841 s each on 4 vCPUs (AMD EPYC 9755, AMD EPYC 9845).", "relaxations with a learned potential, and not DFT (36 atoms): 4 s on one shared H100.", "r²SCAN+rVV10 single point in our DFT code, 7 runs (108 atoms): 27 to 129 s each on 16 vCPUs (AMD EPYC, AMD EPYC 9755, Intel Xeon 6975P-C).", "r²SCAN+rVV10 relaxation in our DFT code, 8 runs (108 atoms): 135 to 337 s each on 16 vCPUs (AMD EPYC 9755, Intel Xeon 6975P-C).", "HSE06 single point in our DFT code (108 atoms): 14 s on one H100.", "HSE06 relaxation in our DFT code, 19 runs (108 atoms): 14 to 39 s each on one H100.", "HSE06 search for a lower electronic state in our DFT code, 5 runs (108 atoms): 30 to 39 s each on one H100.", "r²SCAN+rVV10 search for a lower electronic state in our DFT code, 5 runs (108 atoms): 187 to 311 s each on 16 vCPUs (AMD EPYC 9755).", "screened hybrid single point in our DFT code (108 atoms): 26 s on one H200.", "screened hybrid single point with a search for a lower electronic state in our DFT code, 5 runs (108 atoms): 35 to 75 s each on one H100.", "rev-vdW-DF2 single point in our DFT code (108 atoms): 23 s on 16 vCPUs (AMD EPYC).", "rev-vdW-DF2 relaxation with a search for a lower electronic state in our DFT code, 5 runs (108 atoms): 123 to 338 s each on 16 vCPUs (AMD EPYC 9755).", "r²SCAN+rVV10 spin–orbit single point in our DFT code (108 atoms): 13 s on one H200.", "r²SCAN+rVV10 spin–orbit single point with a search for a lower electronic state in our DFT code, 5 runs (108 atoms): 11 to 27 s each on one H100."]}